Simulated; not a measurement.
{"formula": "RuTe8Cl2", "space_group": "C2/c", "property": "spin–orbit splittings at the band edges", "method": {"name": "r²SCAN with spin–orbit coupling", "program": "dft", "known_error": "In our tests on 11 semiconductors with no atom heavier than tellurium, r²SCAN's split-off energies were typically 5% under the measured ones (in Carrier and Wei, arXiv:cond-mat/0403409), while its gaps are usually too narrow, and its spin splittings have had only one test against measurement (Sakano et al., arXiv:1205.3005)."}, "notes": ["The bands, and so the gap, were made self-consistent with spin–orbit coupling, with no atom moved.", "The crystal has an inversion, which with time reversal keeps every level twofold, so no band's spins are split.", "Coordinates of k are in the reciprocal axes of the conventional cell."], "caution": "The crystal's structure or ground state is in some doubt; see the notes after the results.", "values": {"r²SCAN_gap_without_the_coupling_eV": 0.32, "r²SCAN_gap_with_the_coupling_eV": 0.32, "valence_top_at": "near k = (0.53, 0, 0.06)", "conduction_bottom_at": "near k = (0.53, 0, −0.07)", "valence_spin_splitting_meV": 0, "valence_spin_splitting_coefficient_α_eV_Å": 0, "conduction_spin_splitting_meV": 0, "conduction_spin_splitting_coefficient_α_eV_Å": 0}, "structure": {"cell": {"a": 9.225, "b": 14.506, "c": 10.558, "beta": 113.27}, "sites": [["Ru", "4a", 0, 0, 0], ["Te", "8f", 0.0616, 0.1539, 0.1469], ["Te", "8f", 0.1323, 0.1125, 0.7116], ["Te", "8f", 0.1499, 0.3583, 0.6331], ["Te", "8f", 0.228, 0.4812, 0.0292], ["Cl", "4c", 0.25, 0.25, 0], ["Cl", "4e", 0, 0.4087, 0.25]], "relaxed_in": "r²SCAN+rVV10", "starting_structure": "a calculated one from the Materials Project"}, "ground_state": {"method": "r²SCAN+rVV10", "program": "dft", "energy_above_hull_meV_per_atom": 14, "magnetic_order": "none"}, "notes_on_the_results": {"notes": ["Without the coupling, neither edge is a threefold level that lies clear of the other bands, so no split-off energy is given.", "The remaining notes are on the crystal's structure and ground state.", "The ground state's band edges weren't searched for again with spin–orbit coupling, so its gap with that may be too wide.", "In r²SCAN+rVV10, a gap as narrow as this crystal's is often half the real one, or less."]}, "run_times": {"this_property": ["r²SCAN single point (22 atoms, 3×3×3 k-mesh): 16 s on 4 vCPUs (AMD EPYC).", "r²SCAN single point (22 atoms, 63 k-points): 17 s on 16 vCPUs (AMD EPYC).", "r²SCAN single point with band energies, 3 runs (22 atoms, 45 k-points): from 13 s (bands at 32 k-points) to 29 s (bands at 40 k-points) on 16 vCPUs (AMD EPYC), summing to 66 s.", "r²SCAN+SOC single point with band energies (22 atoms, 24 k-points, with a search for the band edges over many further k-points): 46 s on 16 vCPUs (AMD EPYC).", "Together these used 35 vCPU-minutes."]}}